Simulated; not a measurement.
{"formula": "Bi2S3", "space_group": "Pnma", "property": "barrier to an ion's migration", "of": {"ion": "Bi", "charge": 3, "mechanism": "vacancy", "path": "the easiest"}, "method": {"name": "r²SCAN+rVV10 in a supercell, on paths from nudged elastic bands in the learned potential PET-MAD", "program": "Our DFT code, with UPET 0.3.1 and ASE 3.30 for the paths"}, "notes": ["The barrier is the least energy, above the lowest form of one isolated vacancy, at which the hops that were found join into an endless path. The energy to make the vacancy, its binding to other defects, and zero-point motion are left out.", "The supercell has 60 atoms and repeats every 11.1 Å, with the crystal's lattice held. The vacancy is made by removing Bi³⁺, against a uniform background charge, so no polaron goes with it. A real vacancy may take a lower charge than that.", "The potential's own values and the size corrections come from structures that the learned potential PET-MAD relaxed and DFT didn't. The potential was trained on r²SCAN, and has no notion of charge.", "Each energy has its own size correction, for the strain between the defect and its periodic copies, which the potential finds in a cell of 240 atoms. By a sum over point charges, the charge's interaction with its copies makes the barrier too high by about 1.3 eV divided by the static permittivity, which wasn't calculated.", "An element's sites are numbered in the order in which the structure lists them.", "Fixed settings of the search for hops, unless a run says otherwise: BFGS relaxes the defect's forms to 0.015 eV/Å or for 150 steps, whichever comes first. A band starts with 5 to 9 images between its ends, and has springs of 1 eV/Å² and the improved tangent. FIRE moves it to 0.3 eV/Å or for 25 steps, and then, with its top image climbing and looser limits for the others, to 0.04 eV/Å or for 80 steps. A band that passes a resting place is split there. A top image that hasn't settled is then moved on its own, by BFGS. A hop is given up if its ends relax to other places, if over 0.12 eV/Å is left on its top image, or if an atom jumps over 2.2 Å between images. In a larger cell BFGS relaxes each form and saddle to 0.01 eV/Å or for 110 steps, with a saddle kept from moving along its band. Any band still running 120 minutes into the search is stopped, and so is any relaxation at 180 minutes.", "Fixed settings of DFT's correction of a hop: it takes up to 10 quasi-Newton steps, which start from the potential's force constants and move no atom over 0.2 Å. They end once the next is predicted to change the energy by under 0.02 eV, or 0.06 after the last that is allowed, and that change is added. A saddle whose first forces reach 0.15 eV/Å (rms) is also tested by a step off it, if any step is left.", "The values leave out spin–orbit coupling.", "The remaining notes are on the crystal's structure and ground state.", "Without spin–orbit coupling, the gap in r²SCAN+rVV10 of a compound of Pb, Bi or Po can be far wider than the real one, as it is in PbTe and Bi₂Te₃.", "With spin–orbit coupling a gap in r²SCAN+rVV10 is usually too narrow, so it needn't be nearer the real one than the gap without."], "caution": "Some of these results are doubtful; see the notes after them.", "values": {"barrier_eV": 1.41, "path_crosses_the_crystal": "along b", "hops_calculated_in_DFT": [{"between": "Bi1 and Bi1", "length_Å": 3.99, "direction": "along b", "saddle_above_the_lowest_form_eV": 1.41}], "neighbours_of_the_moving_ion": {"at_the_limiting_saddle": "4 S at 2.49 to 2.90 Å, 2 more S at 3.23 to 3.57 Å and 2 Bi at 3.60 to 3.76 Å", "nearest_other_atom_there": "S at 4.00 Å", "nearest_S_there_had_they_not_moved": "2.12 to 3.52 Å", "nearest_S_when_it_is_on_its_lattice_site": "6 at 2.68 to 3.04 Å"}, "size_correction_in_the_barrier_eV": 0.03, "by_the_learned_potential_alone": {"barrier_eV": 1.31, "energies_along_the_limiting_hop_without_size_correction_eV": [0.0, 0.25, 1.23, 1.29, 1.24, 1.29, 1.06, 0.2, 0.0], "limiting_hop_bows_by_Å": 0.9}}, "structure": {"cell": {"a": 11.361, "b": 3.987, "c": 11.076}, "sites": [["Bi", "4c", 0.0133, 0.25, 0.1743], ["Bi", "4c", 0.3393, 0.25, 0.9672], ["S", "4c", 0.0491, 0.25, 0.6286], ["S", "4c", 0.2141, 0.25, 0.3067], ["S", "4c", 0.3784, 0.25, 0.5572]], "relaxed_in": "r²SCAN+rVV10", "starting_structure": "a measured one from the Crystallography Open Database"}, "ground_state": {"method": "r²SCAN+rVV10", "program": "our DFT code", "energy_above_hull_meV_per_atom": 0, "magnetic_order": "none"}, "notes_on_the_results": {"notes": ["As the potential relaxes it, without DFT, the vacancy is lowest at Bi1. It is 0.25 eV higher at Bi2.", "In the potential, and before any correction for the cell's size, the limiting hop has a resting place on the way, 0.05 eV below the saddle.", "On the potential's vacancy and saddle, r²SCAN+rVV10 found forces of 0.10 eV/Å (rms). Relaxing them in r²SCAN+rVV10 moved atoms by up to 0.17 Å. That took 1 step for the vacancy and 1 step for the saddle.", "By the potential alone, on structures that it relaxed and with its size corrections, joining hops into one network in the ab plane takes 0.28 eV more than its own easiest path.", "Joining hops into one network in all three directions takes 1.73 eV, by a calculation that rests partly on structures which only the potential relaxed.", "To the potential this lattice is squeezed, with a mean pressure of 1.1 GPa, which can shift its own values.", "In the supercell the potential has 1.29 eV for the saddle that limits its own easiest path, and on the same structures, with no atom moved, a second potential, PET-OMat, has 1.21 eV.", "The search follows a limited number of forms and hops, and can miss a lower path. Of 12 candidate hops, 8 were followed to a saddle.", "The remaining notes are on the crystal's structure and ground state.", "Only estimates put some other structures of this formula higher, so one may still be lower. They rest partly on a stored DFT result in ABINIT's r²SCAN, shifted by a fit to the scale of our DFT code's r²SCAN+rVV10, and partly on a structure that a learned potential relaxed, and DFT didn't."]}, "run_times": {"this_property": ["The learned potential PET-MAD, relaxations and nudged elastic bands for a vacancy's hops (59 atoms, at least 8 paths, minima and saddles relaxed again with 239 atoms): 5.3 min on 16 vCPUs (Intel Xeon).", "The learned potential PET-MAD, finite-difference Hessian to precondition DFT's steps, 2 runs (59 atoms): 38 to 40 s each on 4 vCPUs (AMD EPYC).", "Our DFT code, r²SCAN+rVV10 single point, 4 runs (59 atoms, 1 k-point, charged cell): 28 to 30 s each on 4 vCPUs (AMD EPYC), summing to 1.9 min.", "Together these used 98 vCPU-minutes."]}}